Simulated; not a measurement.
{"formula": "Cs2CaCe2S6", "space_group": "C2/m", "property": "Bader charges", "method": {"name": "r²SCAN+rVV10, with Bader's analysis of the density", "program": "our DFT code", "known_error": "In our tests on over 100 crystals, our DFT code's and VASP's mean charges of an element differed by 0.01 e in the median, and by about 0.3 e at most, in perchlorates, where our DFT code's match a calculation with all the electrons."}, "notes": ["A Bader charge is not an oxidation state: in a salt it's usually smaller, and in an alloy it also counts how the atoms share the space.", "Our own script averages the atoms' charges, and gives any maximum of the density on a bond between two like atoms of a non-metal or metalloid to those atoms.", "The remaining notes are on the crystal's structure and ground state.", "r²SCAN leaves the 4f electron of trivalent Ce at the Fermi level, which can make an insulator a metal. A partly filled 4f shell has several states in r²SCAN, and a calculation can end in one that is up to 0.1 eV per atom above the lowest.", "The gap in r²SCAN+rVV10 is typically 20 to 30% too narrow, by our tests."], "caution": "The crystal's structure or ground state is in some doubt; see the notes after the results.", "values": {"mean_charges_e": {"Cs": 0.82, "Ca": 1.52, "Ce": 1.97, "S": -1.18}, "mean_basin_volumes_Å3": {"Cs": 38.0, "Ca": 13.7, "Ce": 18.5, "S": 34.5}}, "structure": {"cell": {"a": 7.083, "b": 12.307, "c": 8.414, "beta": 105.46}, "sites": [["Cs", "4g", 0, 0.1623, 0], ["Ca", "2c", 0, 0, 0.5], ["Ce", "4h", 0, 0.3342, 0.5], ["S", "4i", 0.2887, 0, 0.3211], ["S", "8j", 0.2291, 0.1745, 0.6782]], "relaxed_in": "r²SCAN+rVV10", "starting_structure": "a calculated one from the Alexandria database"}, "ground_state": {"method": "r²SCAN+rVV10", "program": "our DFT code", "energy_above_hull_meV_per_atom": 32, "magnetic_order": "none"}, "notes_on_the_results": {"notes": ["The basins leave out 6% of the cell, where the density is under 0.001 electrons per bohr³.", "The remaining notes are on the crystal's structure and ground state.", "Its Ce comes out tetravalent, with no moment, which is doubtful in a compound without N, O, F or Cl: in our tests Ce was trivalent in all 30 such compounds that had a gap and a measured structure, though most of their formulas ask for that. So the real crystal, if it exists, may have moments on Ce, and then a narrower gap or none, whatever the method's usual error."]}, "run_times": {"this_property": ["Our DFT code, r²SCAN+rVV10 single point with Bader charges (11 atoms, 108 k-points): 30 s on 16 vCPUs (Intel Xeon)."]}}